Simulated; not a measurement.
{"formula": "Sc2Pt", "space_group": "Pnma", "property": "surface energy and work function", "of": {"face": "(1 0 0)", "termination": "Sc, with Sc at 0.89 Å and Pt at 1.51 Å beneath it as cut"}, "method": {"name": "r²SCAN on a slab", "program": "dft", "known_error": "In our r²SCAN tests, work functions were 0.2 eV too low on average and up to 0.7 (37 faces of 16 crystals), and five elements' mean surface energies within 21% of measurement; compounds' are untested."}, "notes": ["The surface stress is rough: in our test on one face of a metal, it went from 0.8 to 1.9 N/m with the mesh and the thickness.", "The cut parts a slightly buckled plane of atoms, and a face that ends in the whole plane can have very different values.", "The cut breaks 32.5 Sc–Sc (3.17 to 3.62 Å) and 16.2 Sc–Pt (2.69 to 2.87 Å) bonds per nm², for the two new faces together.", "The slab is bare and stoichiometric. A learned potential (PET-OMat) chose its cut and starting positions, from which r²SCAN relaxed it. A reconstruction may have been missed, and no other thickness was tried.", "The values leave out spin–orbit coupling."], "caution": "The crystal's structure or ground state is in some doubt; see the notes after the results.", "values": {"surface_energy_J_per_m2": 1.5, "work_function_eV": 2.96, "tensile_surface_stress_averaged_over_directions_N_per_m": 2.3, "outer_atoms_move_out_from_slab_middle_A": {"Sc": -0.34}}, "structure": {"cell": {"a": 6.608, "b": 4.494, "c": 8.22}, "sites": [["Sc", "4c", 0.0123, 0.25, 0.1725], ["Sc", "4c", 0.1475, 0.25, 0.5776], ["Pt", "4c", 0.2413, 0.25, 0.9032]], "relaxed_in": "r²SCAN", "starting_structure": "a measured one from the Crystallography Open Database", "slab": {"atoms": 24, "thickness_A": 13.2, "surface_cell": {"a": 4.49, "b": 8.22, "gamma": 90.0}}}, "ground_state": {"method": "r²SCAN", "program": "dft", "energy_above_hull_meV_per_atom": 0, "magnetic_order": "none"}, "notes_on_the_results": {"notes": ["The remaining notes are on the crystal's structure and ground state.", "Learned potentials relaxed some other structures of this formula and put them higher, and DFT didn't calculate them, so one may still be lower."]}, "run_times": {"this_property": ["The learned potential PET-OMat, first guess at the structure, which DFT may not use (12 atoms): 10 s on 4 vCPUs (Intel Xeon).", "The learned potential PET-OMat, screening and relaxations of candidate slabs, 3 runs (at most 112 atoms): from 48 s (1 face) to 4.3 min (13 faces) on 16 vCPUs (AMD EPYC), summing to 6.3 min.", "r²SCAN relaxation in a fixed cell (24 atoms, 54 k-points, cell with vacuum, 5 steps): 5.7 min on 4 vCPUs (Intel Xeon Platinum 8375C).", "r²SCAN relaxation in a fixed cell (36 atoms, 36 k-points, cell with vacuum, 5 steps): 4 s on one H100 GPU.", "r²SCAN single point, 4 runs: from 52 s (12 atoms, 936 k-points) to 4.1 min (24 atoms, 117 k-points, cell with vacuum) on 4 vCPUs, summing to 9.7 min.", "r²SCAN relaxation in a fixed cell (24 atoms, 45 k-points, cell with vacuum, 5 steps): 33 s on 16 vCPUs (AMD EPYC).", "r²SCAN single point, 2 runs: 22 s (12 atoms, 910 k-points) and 31 s (24 atoms, 91 k-points, cell with vacuum) on 16 vCPUs (AMD EPYC).", "Together these used 3.1 vCPU-hours and 4 s of an H100.", "These runs were for 3 cuts of its faces together."]}}